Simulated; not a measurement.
{"formula": "NaNi2AtO6", "space_group": "R3", "property": "magnetic ordering temperature, exchange couplings and magnons", "method": {"name": "r²SCAN linear response, with a classical Monte Carlo", "program": "The DFT code and UppASD 6.0.2"}, "notes": ["The spins are turned slightly, with all the electrons free to relax, and the energy is mapped on E = −Σ J e·e over pairs of unit vectors, so a positive J favours parallel spins.", "The response leaves out the U with which the crystal was relaxed.", "The Curie–Weiss temperature is much rougher than an ordering temperature, and can have the wrong sign where couplings compete.", "A coupling's neighbours are the number of such pairs that an atom of its first site has, on average.", "With the same couplings, quantum spins S would have mean-field and Curie–Weiss temperatures (S + 1)/S times as large as these classical ones.", "An element's sites are numbered as they come in the structure.", "The values leave out spin–orbit coupling.", "The remaining notes are on the crystal's structure and ground state.", "Nearly all the compounds of At from which the hull is built are copies of like elements' compounds, so a missing competing phase is likelier than usual.", "Spin–orbit coupling, left out unless a result names it, is strong in At. In our r²SCAN tests it raised four astatides' formation energies by 0.2 eV per At atom, lowered KAtF₄'s by as much, and narrowed the astatides' gaps by up to 0.9 eV.", "In our tests on oxides of divalent Mn or Ni, the gap in r²SCAN with a U was mostly too narrow, by up to 1.8 eV.", "r²SCAN+U can choose the wrong magnetic order, or give one to a crystal that really has none."], "caution": "Some of these results are doubtful; see the notes after them.", "structure": {"cell": {"a": 5.289, "c": 14.428}, "sites": [["Na", "3a", 0, 0, 0], ["Ni", "3a", 0, 0, 0.2061], ["Ni", "3a", 0, 0, 0.7151], ["At", "3a", 0, 0, 0.518], ["O", "9b", -0.0001, 0.3235, 0.1185], ["O", "9b", 0.0704, 0.7116, 0.2759]], "relaxed_in": "r²SCAN+U (U = 2.4 eV on Ni)", "starting_structure": "a guess, made by putting other elements into another crystal's structure, with its cell estimated from like compounds, by learned potentials and a fit to DFT's volumes"}, "values": {"curie_temperature_K": 203, "mean_field_temperature_K": 284, "curie_weiss_temperature_K": -307, "model_keeps_the_order": true, "magnon_bandwidth_meV": 86, "mean_spins_with_what_they_induce_μB": {"Ni1": 1.88, "Ni2": 1.88}, "chief_couplings": [{"pair": "Ni1–Ni2", "distance_Å": 3.81, "neighbours": 3, "spins": "opposed", "J_meV": -7.9}, {"pair": "Ni1–Ni2", "distance_Å": 3.97, "neighbours": 3, "spins": "opposed", "J_meV": -16.6}, {"pair": "Ni1–Ni2", "distance_Å": 6.52, "neighbours": 3, "spins": "opposed", "J_meV": -0.8}, {"pair": "Ni1–Ni1", "distance_Å": 5.29, "neighbours": 6, "spins": "parallel", "J_meV": -1.3}, {"pair": "Ni2–Ni2", "distance_Å": 5.29, "neighbours": 6, "spins": "parallel", "J_meV": 0.6}, {"pair": "Ni2–Ni2", "distance_Å": 5.7, "neighbours": 6, "spins": "parallel", "J_meV": -0.6}]}, "ground_state": {"method": "r²SCAN+U", "program": "dft", "energy_above_hull_meV_per_atom": 77, "magnetic_order": "ferrimagnetic"}, "notes_on_the_results": {"notes": ["In this calculation it is an insulator, with a gap of 0.42 eV. That is judged on a k-mesh, between whose points so narrow a gap may close.", "All of one atom's couplings add up to: Ni1 +68.9, Ni2 +77.8 meV. In such a sum each counts as positive where it favours this order. The model fades them out between 7 and 14 Å, and each sum is of the faded ones, though the chief couplings are given whole. In the model, parallel spins lie 76 meV per spin above this order, with the structure held.", "In the model this order is stable against every small turn, so no spiral, canting or other order lies lower.", "The magnons are from linear spin-wave theory without anisotropy, and long waves travel at 28 km/s.", "The response is on a k-mesh of 245 points, with a smearing of 0.05 eV.", "For Cr, Mn, Fe and Ni, r²SCAN's couplings are usually too strong (judging by Alaei et al., arXiv:2504.15764). Classical spins order too low, which partly hides that in the temperature.", "The remaining notes are on the crystal's structure and ground state.", "Its opposed Ni moments are equal, as in an antiferromagnet, and it counts as ferrimagnetic only because no symmetry relates their sites."]}, "run_times": {"this_property": ["r²SCAN single point (10 atoms, 5×5×5 k-mesh, spin-polarised, light settings): 36 s on 4 vCPUs (Intel Xeon).", "r²SCAN single point with exchange couplings (10 atoms, 245 k-points, spin-polarised): 5.9 min on 4 vCPUs (Intel Xeon).", "UppASD, classical Heisenberg Monte Carlo temperature scan with the model's ground state and spin waves (2 spins and 200 couplings per cell, supercells of some thousands of spins): 2.0 min on 2 vCPUs (AMD EPYC).", "Together these used 30 vCPU-minutes."]}}